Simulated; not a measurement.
{"formula": "CrPd5S", "space_group": "P4/mmm", "property": "magnetic moments under pressure", "method": {"name": "r²SCAN, from cells of slightly less and more volume with the shape and atoms relaxed, at 0 K", "program": "dft", "known_error": "In our tests of r²SCAN on three strongly magnetic metals, the net moment's fall with pressure was within 12% of the measured one in two of them, but three times too small in YFe₂, and in 29 crystals whose d ln m/d ln V was 1 or more, another meta-GGA found no magnetic order in half, and typically differed by a factor of two in the rest."}, "notes": ["The remaining notes are on the crystal's structure and ground state.", "r²SCAN can give a metal moments that are too large, or that the real one lacks, and can choose the wrong order."], "values": {"log_moment_slope_with_log_volume": 0.36, "hydrostatic_bulk_modulus_GPa": 157}, "structure": {"cell": {"a": 3.93, "c": 6.879}, "sites": [["Cr", "1a", 0, 0, 0], ["Pd", "1c", 0.5, 0.5, 0], ["Pd", "4i", 0, 0.5, 0.2865], ["S", "1d", 0.5, 0.5, 0.5]], "relaxed_in": "r²SCAN", "starting_structure": "a calculated one from the Alexandria database"}, "ground_state": {"method": "r²SCAN", "program": "dft", "energy_above_hull_meV_per_atom": 86, "magnetic_order": "antiferromagnetic"}, "notes_on_the_results": {"notes": ["With 2% less and more volume (steps of 0.02 in ln V), and the shape and atoms relaxed, in the same magnetic order, the pressure changes by +3.30 and −2.97 GPa, which is a bulk modulus of 157 GPa. Each 1% of volume changes a by 0.33% and c by 0.35%.", "The integral of the spin density's size, which is 0.59 μB per atom, changes by −0.72% when squeezed and by +0.71% when stretched, so d ln m/d ln V is 0.36."]}, "run_times": {"this_property": ["r²SCAN relaxation in a fixed cell, 5 runs (14 atoms, 512 k-points, spin-polarised): from 15 s (1 step) to 50 s (3 steps) on 16 vCPUs, summing to 3.1 min."]}}